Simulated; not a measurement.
{"formula": "CaAg2Zn2", "space_group": "I4/mmm", "property": "plasma frequency and Fermi velocity", "method": {"name": "r²SCAN", "program": "The DFT code and BoltzTraP2 26.3.1", "known_error": "In our tests on 28 metals, its plasma frequencies missed the measured ones by 13% in the median and were mostly too high, most of all in the magnets Fe and FeSn, at 1.7 and 2.6 times the measured."}, "notes": ["BoltzTraP2 interpolated the bands from 187 irreducible k-points. The sums over the Fermi surface are at 300 K, without spin–orbit coupling. The plasma frequency is Drude's, unscreened. All electrons are taken to have one mean free path λ, which isn't calculated. Correlations that make electrons heavier are left out."], "values": {"plasma_frequency_eV": 6.38, "rms_fermi_velocity_1e5_m_per_s": 8.8, "resistivity_times_mean_free_path_1e-16_ohm_m2": 11.2, "lowest_plasma_frequency_eV": 6.35, "highest_plasma_frequency_eV": 6.44, "resistivity_times_mean_free_path_along_best_axis_1e-16_ohm_m2": 11.1, "resistivity_times_mean_free_path_along_worst_axis_1e-16_ohm_m2": 11.4}, "structure": {"cell": {"a": 4.249, "c": 11.087}, "sites": [["Ca", "2a", 0, 0, 0], ["Ag", "4d", 0, 0.5, 0.25], ["Zn", "4e", 0, 0, 0.3901]], "relaxed_in": "r²SCAN", "starting_structure": "a calculated one from the Alexandria database"}, "ground_state": {"method": "r²SCAN", "program": "dft", "energy_above_hull_meV_per_atom": 44, "magnetic_order": "none"}, "notes_on_the_results": {"notes": ["The plasma frequency is 6.35 eV in the ab plane and 6.44 along c, with a root mean square of 6.38. On their own k-mesh, these sums have 0.40 states per eV and atom at the Fermi level.", "The resistivity times λ is 11.1 × 10⁻¹⁶ Ω m² in the ab plane and 11.4 along c, with a harmonic mean of 11.2."]}, "run_times": {"this_property": ["r²SCAN single point with band energies, 3 runs (5 atoms, 512 k-points): from 11 s (bands at 89 k-points) to 20 s (bands at 320 k-points) on 4 vCPUs (AMD EPYC), summing to 49 s.", "BoltzTraP2, band interpolation and Boltzmann transport, 2 runs (5 atoms, 5 bands): 15 s (89 irreducible k-points) and 17 s (187 irreducible k-points) on 4 vCPUs (AMD EPYC).", "Together these used 5.4 vCPU-minutes."]}}